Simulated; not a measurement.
{"formula": "BaCr2As2", "space_group": "I4/mmm", "property": "relaxed structure and formation energy", "method": {"name": "r²SCAN", "program": "dft", "known_error": "On magnetic metals in our tests, it missed measured formation enthalpies by 0.08 eV per atom and volumes by 2% on average. Its competing phases and elements may have used any of our builds. Put on one zero, their energies agreed within 0.13 meV per atom in nine of ten, but about one magnetic run in fifty ended in another state."}, "notes": ["A learned potential took the relaxation's first steps, and DFT finished it. No distortion of lower symmetry was looked for, except any that an order of spins or orbitals brings, so the crystal may be unstable against one.", "The hull is built from a list of measured and predicted phases of these elements, in the same method. Most of those were relaxed by a learned potential and then loosely by DFT, which in a few left the potential's cell as it was.", "In our tests the cohesive energies of 22 transition metals missed by 0.4 eV per atom on average, and a compound carries its elements' errors in proportion.", "The states at the Fermi level are averaged over about 0.1 eV.", "Our list of phases has no other structure of this formula, so none was compared.", "r²SCAN puts the magnetic metals Cr, Fe and Co too low in energy beside many of their compounds, so one that has been made can seem unstable, most of all where that element is among its competing phases. In our tests, the formation energies of CoSb, Co₂P, Zr₂Co, HfCo₂, FeGe, FeSi and Cr₃Si lay about 0.1 to 0.2 eV per atom above measured ones, but those of Pt's alloys with Cr or Fe (CrPt₃, FePt, FePt₃ and Fe₃Pt) lay about as far below.", "r²SCAN can give a metal moments that are too large, or that the real one lacks, and can choose the wrong order.", "r²SCAN's large moments on Cr made several metals' volumes over 5% too large in our tests."], "structure": {"cell": {"a": 4.177, "c": 12.958}, "sites": [["Ba", "2a", 0, 0, 0], ["Cr", "4d", 0, 0.5, 0.25], ["As", "4e", 0, 0, 0.3595]], "relaxed_in": "r²SCAN", "before_relaxation": {"source": "a calculated one from the Materials Project", "space_group": "I4/mmm", "cell": {"a": 4.13, "c": 12.993}, "sites": [["Ba", "2a", 0, 0, 0], ["Cr", "4d", 0, 0.5, 0.25], ["As", "4e", 0, 0, 0.3518]]}}, "values": {"formation_energy_eV_per_atom": -0.744, "energy_above_hull_meV_per_atom": 0, "cohesive_energy_eV_per_atom": 3.69, "band_gap_eV": 0.0, "states_at_fermi_level_per_eV_per_atom": 0.56, "unenhanced_sommerfeld_coefficient_mJ_per_K2_per_mol_of_atoms": 1.32, "density_g_per_cm3": 5.75, "volume_Å3_per_atom": 22.61, "magnetic_order": "antiferromagnetic", "kind_of_order_is_decided_in_this_method": true, "net_moment_μB_per_formula_unit": 0.0, "dimensions_of_bonding": 3, "is_polar": false, "nearest_neighbours_Å": {"Cr–As": 2.53, "Ba–As": 3.47}, "neighbours": {"Ba": "8 As at 3.47 Å [BaAs₈ cube]", "Cr": "4 As at 2.53 Å and 4 Cr at 2.95 Å [CrAs₄ tetrahedron]", "As": "4 Cr at 2.53 Å and 4 Ba at 3.47 Å"}, "shortest_distances_of_other_pairs_Å": {"Ba–Cr": 3.85}, "lowest_mixture_of_other_formulas": [{"formula": "CrAs", "space_group": "P6_3/mmc", "share_of_atoms": 0.48, "formation_energy_eV_per_atom": -0.404, "structure_is_from": "the Materials Project"}, {"formula": "Ba5As4", "space_group": "Cmce", "share_of_atoms": 0.36, "formation_energy_eV_per_atom": -1.357, "structure_is_by_analogy": true}, {"formula": "Cr", "share_of_atoms": 0.16}], "energy_above_that_mixture_meV_per_atom": -62}, "measured": ["The measured magnetic order is antiferromagnetic, in a G-type pattern, at 2 K, by neutron diffraction, on a powder (Filsinger et al., arXiv:1701.03127, 2017).", "The measured ordered moment of its Cr atoms is 1.88 μB, at 2 K, by neutron diffraction, on a powder (Filsinger et al., arXiv:1701.03127, 2017).", "The measured Néel temperature is 580 K, by neutron diffraction, on a powder (Filsinger et al., arXiv:1701.03127, 2017).", "The measured direction of the moments is along c, at 2 K, by neutron diffraction, on a powder (Filsinger et al., arXiv:1701.03127, 2017).", "The measured Debye temperature is 268 K, from the low-temperature heat capacity, on a single crystal (Filsinger et al., arXiv:1701.03127, 2017).", "The measured resistivity is 136 μΩ cm, in the basal plane, at 300 K, by electrical transport measurement, on a single crystal (Filsinger et al., arXiv:1701.03127, 2017).", "The measured Sommerfeld coefficient is 19.3 mJ/K² per mole of formula units, at a low temperature, by relaxation calorimetry, on a single crystal (Singh et al., arXiv:0902.0945, 2009).", "A real order can be non-collinear, or repeat over a longer distance than any of the few arrangements that are calculated.", "An ordered moment that is measured by neutrons includes the orbital part, and in an antiferromagnet is lowered by zero-point fluctuations of the spins, while a calculated one is the spin within a sphere.", "Measured: Sommerfeld coefficient 3.86 mJ/(K² mol of atoms) (at a low temperature, by relaxation calorimetry, on a single crystal).", "Measured: band gap 0 eV (ThCr2Si2 type tetragonal, metallic, no gap)."], "notes_on_the_results": {"notes": ["Through its 8 As, Ba shares faces with 4 Ba, edges with 4 Ba and 8 Cr, and corners with 16 Cr. Through its 4 As, Cr shares edges with 4 Ba and 4 Cr, and corners with 8 Ba and 4 Cr (Cr–As–Cr 112°).", "The formation energy is relative to bcc Ba, antiferromagnetic bcc Cr and black As (not its usual form).", "The relaxed crystal is itself among the listed phases, one from the Materials Project, and the Materials Project or the COD lists a sample in its space group."]}, "run_times": {"relaxation_and_ground_state": ["r²SCAN single point, 10 runs (spin-polarised): from 7 s (5 atoms, 100 k-points) to 21 s (5 atoms, 800 k-points) on 4 vCPUs (AMD EPYC), summing to 2.4 min.", "r²SCAN single point, 3 runs (spin-polarised): from 8 s (20 atoms, 98 k-points, light settings) to 11 s (10 atoms, 288 k-points, light settings) on 16 vCPUs (AMD EPYC), summing to 29 s.", "r²SCAN relaxation, 4 runs (spin-polarised): from 8 s (10 atoms, 144 k-points, 5 steps) to 17 s (10 atoms, 144 k-points, 7 steps) on 16 vCPUs, summing to 48 s.", "r²SCAN single point with band energies (10 atoms, 392 k-points, bands at 121 k-points, spin-polarised): 18 s on 16 vCPUs (AMD EPYC).", "Together these used 35 vCPU-minutes."]}}